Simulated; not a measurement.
{"formula": "Cs5Nb2S4Cl9", "space_group": "Immm", "property": "point defect", "of": {"defect": "interstitial H"}, "method": {"name": "r²SCAN+rVV10 supercell at one k-point, searched from several starting structures in PBEsol, corrected for its size, and set against HSE06's band edges", "program": "VASP 6.6.1, with our DFT code for the band edges and the permittivity, and pydefect 0.10.1 for the correction", "known_error": "Hydrogen's levels were 0.07 eV from measured ones on average in eight semiconductors, and localised holes were up to 0.8 eV too deep; formation energies were 0.5 eV off for Schottky and Frenkel pairs, nearly all in halides, and a like calculation of neutral oxygen vacancies was 0.8 eV off."}, "notes": ["Charges from +1 to −1 were calculated, in a supercell of 60 atoms whose images lie 10.3 Å apart. There, at one mean-value k-point, away from Γ, VASP relaxed 16 defect structures with PBEsol, and then, with r²SCAN+rVV10, the best at each charge that the defect held. A relaxation stops, often at its first step in the second functional, once it is predicted to gain under 4 meV more in the first or 8 meV in the second, and that gain is counted. One that runs out of steps may have up to 50 meV left. The size correction (after Kumagai and Oba) uses a static permittivity of 5.6 to 6.2 by axis.", "H₂ is taken as no richer than at 1000 K and 1 bar, and all else is at 0 K. Steam and hydrogen's other gaseous compounds are counted only as solids at 0 K, so in a crystal that hydrogen reduces easily the true formation energy is higher.", "Only its likeliest places were calculated, so a lower one may have been missed. Only the nearest neighbours are listed, so longer bonds may be left out. HSE06 often makes so wide a gap too narrow, by a few tenths of an eV or, in the widest, by over 2 eV, so levels may lie further from one edge or both than is given, and one just inside the true gap may be missed. The edges' error also passes into the formation energies of charged states, and of those with a shallow or localised carrier.", "The remaining notes are on the crystal's structure and ground state.", "The gap in r²SCAN+rVV10 is typically 20 to 30% too narrow, by our tests."], "caution": "Some of these results are doubtful; see the notes after them.", "structure": {"cell": {"a": 7.167, "b": 10.336, "c": 16.25}, "sites": [["Cs", "2a", 0, 0, 0], ["Cs", "8l", 0, 0.2798, 0.3369], ["Nb", "4j", 0.5, 0, 0.4106], ["S", "8n", 0.2475, 0.4029, 0], ["Cl", "2b", 0, 0.5, 0.5], ["Cl", "8l", 0, 0.254, 0.1295], ["Cl", "8m", 0.2596, 0, 0.2962]], "relaxed_in": "r²SCAN+rVV10", "starting_structure": "a calculated one from the Materials Project"}, "values": {"host_band_gap_eV": 2.69, "stable_charges": [1, 0, -1], "transition_levels": [{"charges": "+1/0", "above_valence_band_eV": null, "below_conduction_band_eV": null}, {"charges": "0/-1", "above_valence_band_eV": 1.52, "below_conduction_band_eV": 1.16, "kind": "hole localised at the defect"}], "formation_energy_with_fermi_level_at_valence_band_top_eV": {"+1": 1.03, "0": 1.54, "-1": 3.06}, "formation_energy_with_fermi_level_in_mid_gap_eV": 1.54, "growth_for_these_energies": {"favours_the_defect": "most", "chemical_potentials_from_elements_at_0_K_eV": {"H": -0.71}, "in_equilibrium_with": ["H₂ gas at 1000 K and 1 bar"]}, "unpaired_electrons": {"+1": 0, "0": 1, "-1": 0}}, "ground_state": {"method": "r²SCAN+rVV10", "program": "our DFT code", "energy_above_hull_meV_per_atom": 0, "magnetic_order": "none"}, "notes_on_the_results": {"notes": ["Aligned by the mean electrostatic potential, HSE06's valence-band top lies 0.41 eV below r²SCAN+rVV10's, and its conduction-band bottom 0.42 eV above r²SCAN+rVV10's, whose gap is 1.86 eV with the supercell's settings. Unless it is said below, a deep level stays put while those edges move, so its depth changes by that edge's shift.", "The level (+1/0) isn't settled, since if the localised hole comes out too deep, it comes out too near the valence band. The crossing (+1/−1) doesn't depend on that, and lies 1.02 eV above the valence-band top. At the level (0/−1) the hole is localised on and around one S (one with 3 Cs and 2 Nb neighbours). Its energy is taken from the orbital that it empties, in the distorted cell with that orbital filled, since r²SCAN would spread it out, and moves with the valence-band top from r²SCAN to HSE06. In our tests holes that spread this far over their neighbours came out 0.2 to 0.3 eV too deep in a cell of the usual size.", "At a charge of +1, it has 1 Cl at 1.42 Å, and one Cl atom has moved 1.0 Å towards it. At a charge of −1, it has 1 S at 1.34 Å. At a charge of 0 the defect has the localised hole. 30% of its orbital is on one S, with 44% in all on two Nb and 8% on another S nearby. The first S's 2 bonds to Nb, of 2.45 Å, lengthen by 0.02 Å, and its 3 bonds to Cs, of 3.55 to 3.83 Å, lengthen by 0.09 Å. Farther out, one S at 2.93 Å moves most, by 0.14 Å inwards.", "The following capture's numbers are only for information, and aren't settled, since the carrier is loosely trapped, and in GaN such a one's emission came out 0.8 eV too low. At a charge of 0 the defect can capture an electron from the conduction-band bottom, which frees 1.16 eV. The atoms then move, by 2.6 amu^½ Å in mass-weighted distance, and give 0.54 eV to phonons, so the emission peaks at 0.63 eV. Of that relaxation, 0.19 eV is the correction for the cell's size, mostly for the ions' polarisation beyond it. The motion and its forces are only those within the cell. By the forces that set off that motion, the phonons' mean energy is 34 meV, and so the Huang–Rhys factor is 16. That makes the band 0.32 eV wide at half its height in the cold, and 0.42 eV at 300 K. The two states' parabolas cross 0.18 eV up, which is the classical barrier to capture without light. Any error in HSE06's gap passes into these energies.", "By this method a hole also traps itself in the perfect crystal, by 0.40 eV, so no more than the rest of its depth binds it to the defect.", "These numbers aren't settled, and are only for information. Counted from the valence-band top, the runs put the level (+1/0) at 0.51 eV."]}, "run_times": {"this_property": ["Our DFT code, r²SCAN single point, 2 runs (20 atoms): 14 s (24 k-points) and 35 s (72 k-points) on 4 vCPUs (AMD EPYC).", "Our DFT code, r²SCAN single point with band energies, 2 runs (20 atoms, 24 k-points): 12 s (bands at 24 k-points) and 25 s (bands at 35 k-points) on 16 vCPUs (AMD EPYC).", "Our DFT code, HSE06 single point (20 atoms, 32 k-points): 1.7 min on 32 vCPUs (Intel Xeon).", "Our DFT code, r²SCAN single point with band energies (20 atoms, 45 k-points, bands at 4 k-points): 16 s on 4 vCPUs (AMD EPYC).", "Our DFT code, r²SCAN DFPT Γ-point phonons, permittivity and Born charges with their ground state (20 atoms, 24 k-points, further k-points of its own for the field's response): 68 s on 16 vCPUs (AMD EPYC).", "pydefect, finite-size charge corrections, 37 runs: 2 to 4 s each on 4 vCPUs (AMD EPYC), summing to 97 s.", "Its runs, timed or not, include those on the perfect crystal, and any on an element, but not those behind its hull of competing phases."]}}